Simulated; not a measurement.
{"formula": "Ca3Pd2Bi3", "space_group": "Cmcm", "property": "orbital make-up of the electronic states", "method": {"name": "r²SCAN+rVV10, with Löwdin's projections of the states", "program": "our DFT code", "known_error": "In our tests on 61 crystals, our DFT code and VASP agreed within 0.05 eV on a centre and 1 point on a share nine times in ten, but another choice of orbitals often changes a share by 10 to 60% of itself, and typically moves a centre by 0.1 eV, or by 0.3 for an early metal's d and 0.7 for a metal's p."}, "notes": ["Our DFT code projects the states on free atoms' orbitals, made orthogonal by Löwdin's method, and our own script averages over energy, so counts and shares are approximate.", "A shell's centre is the mean energy of the middle 80% of its filled states, over all its element's atoms, and its marks are the means around their 10% and 90% points. Its count includes its share of the bonds, so a formally empty shell has one too.", "Energies are from the Fermi level, and states are counted down to −12 eV, or −17 for Bi 6s and Bi 6p. A shell may have gaps between its marks, so its centre is a mean and needn't be a level. Weight in a distant band can pull a mark far out, and the centre too.", "Densities of states are of both spins, and are converged to about 5%, except beside narrow peaks and in dips. Those at the Fermi level are averaged over about 0.1 eV, so beside a steep edge they take in its tail.", "The rest of the states lies in shells that aren't named, such as most elements' outer s, or in no orbital, as between the atoms. Most metals' empty p shells aren't projected on, so their neighbours' counts and shares take in part of that weight.", "The empty d shell of Ca is projected on for the shares, and not for the counts.", "The d shell of Ca is wide enough to take in part of the neighbours' states, so its weight at the Fermi level can be too high.", "These states are calculated without spin–orbit coupling, which would split Bi 6p."], "structure": {"cell": {"a": 4.654, "b": 11.337, "c": 15.738}, "sites": [["Ca", "4c", 0, 0.1436, 0.25], ["Ca", "8f", 0, 0.417, 0.1105], ["Pd", "8f", 0, 0.2972, 0.6078], ["Bi", "4c", 0, 0.8502, 0.25], ["Bi", "8f", 0, 0.1284, 0.0346]], "relaxed_in": "r²SCAN+rVV10", "starting_structure": "a calculated one from the Alexandria database"}, "values": {"filled_shells": {"Pd 4d": {"electrons_per_atom": 9.5, "centre_eV": -2.97, "lower_mark_eV": -4.1, "upper_mark_eV": -1.6}, "Bi 6s": {"electrons_per_atom": 1.8, "centre_eV": -11.19, "lower_mark_eV": -12.2, "upper_mark_eV": -7.2}, "Bi 6p": {"electrons_per_atom": 4.1, "centre_eV": -2.75, "lower_mark_eV": -4.8, "upper_mark_eV": -0.7}}, "states_at_the_fermi_level_per_eV_per_atom": 0.31, "mean_states_per_eV_per_atom_in_ranges_from_the_fermi_level": {"−1.5 to 0 eV": 0.49, "−0.3 to 0 eV": 0.37, "0 to 0.3 eV": 0.26, "0 to 1.5 eV": 0.36}, "shares_at_the_fermi_level_percent": {"Bi 6p": 49, "Ca 3d": 21, "Pd 4d": 20, "Bi 6s": 3, "the rest": 7}, "states_at_the_fermi_level_per_eV_per_atom_of_its_element": {"Ca 3d": 0.17, "Pd 4d": 0.24, "Bi 6s": 0.027, "Bi 6p": 0.4}}, "ground_state": {"method": "r²SCAN+rVV10", "program": "our DFT code", "energy_above_hull_meV_per_atom": 24, "magnetic_order": "none"}, "notes_on_the_results": {"notes": ["Within 1.5 eV of the Fermi level the density of states, per eV and atom and averaged over about 0.1 eV, is highest (0.75) at the lower end of that range. Within 1.5 eV of the Fermi level it is lowest (0.18) at +0.40 eV."]}, "run_times": {"this_property": ["Our DFT code, r²SCAN+rVV10 single point with density of states, 2 runs (16 atoms, 192 k-points, 1,125-point k-mesh for the density of states): 64 to 84 s each on 16 vCPUs (AMD EPYC).", "Of these, the runs added for the analysis of the shells (methods run: r²SCAN+rVV10) used 17 vCPU-minutes.", "Of these, the runs added for the analysis of the Fermi level (methods run: r²SCAN+rVV10) used 22 vCPU-minutes.", "A calculation may also rest on runs that weren't added for it."]}}